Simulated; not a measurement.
{"formula": "YTiRuSi2", "space_group": "I-4m2", "property": "electric field gradients and quadrupole couplings", "method": {"name": "r²SCAN", "program": "dft", "known_error": "In our tests on 74 crystals, 83 quadrupole couplings of various elements lay typically 10% from the measured ones, and within 25% four times in five, though small ones can be far off."}, "notes": ["The gradients are for atoms at rest. Vzz is the tensor's principal value of largest size. A coupling is the size of eQVzz/h, for the isotope's tabulated quadrupole moment Q (Stone, IAEA, INDC(NDS)-0833, 2021)."], "caution": "Some of these results are doubtful; see the notes after them.", "values": {"sites": {"Y": {"Vzz_1e21_V_per_m2": -4.53, "asymmetry": 0.0}, "Ti": {"Vzz_1e21_V_per_m2": 2.67, "asymmetry": 0.0, "Vzz_axis": "along c", "isotope": "49Ti", "quadrupole_coupling_size_MHz": 15.9, "highest_NQR_line_MHz": 3.42}, "Ru": {"Vzz_1e21_V_per_m2": 5.05, "asymmetry": 0.0, "isotope": "101Ru", "quadrupole_coupling_size_MHz": 56.2, "highest_NQR_line_MHz": 16.9}, "Si": {"Vzz_1e21_V_per_m2": -2.38, "asymmetry": 0.58}}}, "structure": {"cell": {"a": 3.982, "c": 10.809}, "sites": [["Y", "2a", 0, 0, 0], ["Ti", "2c", 0, 0.5, 0.25], ["Ru", "2d", 0, 0.5, 0.75], ["Si", "4e", 0, 0, 0.3885]], "relaxed_in": "r²SCAN", "starting_structure": "a calculated one from the Alexandria database"}, "ground_state": {"method": "r²SCAN", "program": "dft", "energy_above_hull_meV_per_atom": 24, "magnetic_order": "none"}, "notes_on_the_results": {"notes": ["At Y, Ru and Si, a coarser mesh of k-points may change the gradient by up to a quarter, or by 0.04 × 10²¹ V/m² where it is small."]}, "run_times": {"this_property": ["r²SCAN single point with electric field gradients, 2 runs (5 atoms): 17 s (2,048 k-points) and 33 s (4,608 k-points) on 4 vCPUs (AMD EPYC)."]}}